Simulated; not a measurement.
{"formula": "HgNiPuO6", "space_group": "C2/c", "property": "magnetic ground state among collinear orders", "method": {"name": "r²SCAN+U (U = 2.4 eV on Ni and 1 eV on Pu)", "program": "dft", "known_error": "On oxides and halides with a U in our tests, it told rightly whether a magnet has a net moment or is an antiferromagnet in 158 of 184, missed measured ordered moments by 0.3 μB on average, and gave an order to 10 of 11 that really have none."}, "notes": ["The moments are spins alone, and a site's is that within a sphere whose radius is about 0.4 of its atom's shortest bond.", "A label such as O2 counts that element's sites, in the structure's order.", "The values with spin–orbit coupling rest on a further run, with no atom moved and the spins started along c. All the others leave it out. A small change in an actinide's spin doesn't show that the coupling matters little.", "The moments on plutonium are the spins alone, without the orbital moment, which opposes the spin and is usually as large or larger. The real moments on plutonium, and their order, may be quite different, or they may vanish.", "In our tests on oxides, the gap in r²SCAN with a U missed measured ones by 0.5 eV on average, and was about as often too wide as too narrow.", "With spin–orbit coupling a gap in r²SCAN+U is usually too narrow, so it needn't be nearer the real one than the gap without.", "With a U, an order of the d orbitals can distort a crystal far more than it really does."], "caution": "Some of these results are doubtful; see the notes after them.", "structure": {"cell": {"a": 5.574, "b": 8.679, "c": 10.285, "beta": 90.99}, "sites": [["Hg", "4a", 0, 0, 0], ["Ni", "4e", 0, 0.269, 0.25], ["Pu", "4e", 0, 0.6053, 0.25], ["O", "8f", 0.1117, 0.4342, 0.1459], ["O", "8f", 0.1503, 0.1245, 0.1451], ["O", "8f", 0.1525, 0.2469, 0.6467]], "relaxed_in": "r²SCAN+U (U = 2.4 eV on Ni and 1 eV on Pu)", "starting_structure": "a calculated one from the Alexandria database"}, "values": {"magnetic_order": "antiferromagnetic", "kind_of_order_is_decided_in_this_method": false, "net_moment_μB_per_formula_unit": 0.0, "site_moments_μB": {"Ni": [1.01, -1.01], "Pu": [1.12, -1.12], "O2": [0.05, -0.05, 0.0], "O1": [0.13, -0.13], "O3": [0.14, -0.14, 0.03, -0.03]}, "with_spin_orbit": {"sizes_of_spin_moments_μB": {"Ni": 1.01, "Pu": 1.02}}, "without_it_on_the_same_k_points": {"sizes_of_spin_moments_μB": {"Ni": 1.01, "Pu": 1.12}}, "list_of_orders": [{"order": "the ground state's order (spins opposed in none of the Ni–Pu pairs at 2.92 Å, half at 3.13 Å and none at 5.26 Å)", "energy_meV_per_magnetic_atom": -1.3}, {"order": "spins opposed in none of the Ni–Pu pairs at 2.92 Å, all at 3.13 Å and none at 5.26 Å", "energy_meV_per_magnetic_atom": -1.2}, {"order": "spins opposed in none of the Ni–Pu pairs at 2.92 Å, half at 3.13 Å and half at 5.26 Å", "energy_meV_per_magnetic_atom": -1.1}, {"order": "spins opposed in all of the Ni–Pu pairs at 2.92 Å, all at 3.13 Å and none at 5.26 Å", "energy_meV_per_magnetic_atom": -0.5}, {"order": "Ni opposed to Pu (spins opposed in all of the Ni–Pu pairs at 2.92 Å, all at 3.13 Å and all at 5.26 Å)", "energy_meV_per_magnetic_atom": -0.3}, {"order": "parallel spins", "energy_meV_per_magnetic_atom": 0}]}, "ground_state": {"method": "r²SCAN+U", "program": "dft", "energy_above_hull_meV_per_atom": 180}, "notes_on_the_results": {"notes": ["By their coarse meshes of k-points, the list's energies can be several meV off.", "The crystal's relaxation began in space group P-31c with 18 atoms in the primitive cell, and didn't keep that symmetry.", "The magnetic order is undecided, since the lowest states are too close to rank with confidence. One of them has opposed spins and no net moment, and the values are for another. Spins are parallel out to 2.92 Å, and opposed in half of the Ni–Pu pairs at 3.13 Å.", "This is the lowest state found from 34 collinear starts. The list's distances and energies, per Ni or Pu atom, are from rougher runs with fewer k-points, on one structure close to the final one. With the two compared states relaxed and with the full k-points, this state lies 1.1 meV per Ni or Pu atom below parallel spins. In the rougher runs, an opposed order at −0.5 meV per Ni or Pu atom has a gap in r²SCAN+U that is 0.25 eV wider than parallel spins'. Started afresh on this order's own structure, and relaxed, parallel spins lie 1.1 meV per Ni or Pu atom above it. With the full k-points, and relaxed, the order of another kind that might have come closest (at −0.3 in the rougher runs) lies 0.7 meV per Ni or Pu atom above this state. The list leaves out further states, from −0.4 up.", "The states in the list of orders may have different fillings of the f orbitals, and much of their differences in energy may not be a coupling of the spins.", "The electrons with a U may settle in several states, and this is the lowest that a search found in this cell. The orbitals with a U have less symmetry than the starting structure, and the atoms were free to follow.", "The ground state's band edges weren't searched for again with spin–orbit coupling, so its gap with that may be too wide."]}}